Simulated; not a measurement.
{"formula": "Ba2CaMgAl2F14", "space_group": "C2/c", "property": "relaxed structure and formation energy", "method": {"name": "r²SCAN", "program": "dft", "known_error": "On oxides and halides in our tests, it missed measured formation enthalpies by 0.07 eV per atom and volumes by 1% on average. Its competing phases and elements may have used any of our builds. Put on one zero, their energies agreed within 0.13 meV per atom in nine of ten, but about one magnetic run in fifty ended in another state."}, "notes": ["A learned potential took the relaxation's first steps, and DFT finished it. No distortion of lower symmetry was looked for, except any that an order of spins or orbitals brings, so the crystal may be unstable against one.", "The hull is built from a list of measured and predicted phases of these elements, in the same method. Most of those were relaxed by a learned potential and then loosely by DFT, which in a few left the potential's cell as it was.", "A label such as F1 counts that element's sites, in the structure's order.", "Our list of phases has no other structure of this formula, so none was compared.", "The gap of a halide in r²SCAN is typically 25 to 35% too narrow, by our tests."], "structure": {"cell": {"a": 13.57, "b": 5.198, "c": 14.58, "beta": 92.08}, "sites": [["Ba", "8f", 0.192, 0.4618, 0.1179], ["Ca", "4e", 0, 0.938, 0.25], ["Mg", "4a", 0, 0, 0], ["Al", "8f", 0.116, 0.4949, 0.3785], ["F", "8f", 0.0072, 0.4403, 0.6592], ["F", "8f", 0.0663, 0.0522, 0.1192], ["F", "8f", 0.0783, 0.3124, 0.4765], ["F", "8f", 0.1124, 0.2114, 0.9492], ["F", "8f", 0.1271, 0.218, 0.3063], ["F", "8f", 0.1587, 0.3017, 0.7847], ["F", "8f", 0.2406, 0.459, 0.422]], "relaxed_in": "r²SCAN", "before_relaxation": {"source": "a measured one from the Crystallography Open Database", "space_group": "C2/c", "cell": {"a": 13.565, "b": 5.2, "c": 14.577, "beta": 91.5}, "sites": [["Ba", "8f", 0.1914, 0.4576, 0.118], ["Ca", "4e", 0, 0.9376, 0.25], ["Mg", "4a", 0, 0, 0], ["Al", "8f", 0.1156, 0.4946, 0.3781], ["F", "8f", 0.0058, 0.4374, 0.6595], ["F", "8f", 0.0656, 0.0536, 0.1186], ["F", "8f", 0.0787, 0.3121, 0.4748], ["F", "8f", 0.1129, 0.2113, 0.9496], ["F", "8f", 0.1258, 0.2197, 0.3054], ["F", "8f", 0.1593, 0.3012, 0.7858], ["F", "8f", 0.2398, 0.4577, 0.4216]]}}, "values": {"formation_energy_eV_per_atom": -4.071, "energy_above_hull_meV_per_atom": 0, "cohesive_energy_eV_per_atom": 5.44, "band_gap_eV": 8.43, "gap_is_direct": true, "least_direct_gap_eV": 8.43, "density_g_per_cm3": 4.26, "volume_Å3_per_atom": 12.85, "magnetic_order": "none", "dimensions_of_bonding": 3, "is_polar": false, "nearest_neighbours_Å": {"Al–F": 1.77, "Mg–F": 1.95, "Ca–F": 2.22, "Ba–F": 2.65}, "neighbours": {"Ba": "12 F at 2.65 to 3.18 Å [1 more F at 3.51 Å]", "Ca": "8 F at 2.22 to 2.52 Å", "Mg": "6 F (2 at 1.95, 2 at 1.98 and 2 at 2.04 Å) [MgF₆ octahedron, angles 86 to 94°]", "Al": "6 F at 1.77 to 1.84 Å [AlF₆ octahedron, angles 86 to 94°]", "F1": "1 Al at 1.77 Å, 1 Ca at 2.37 Å and 1 Ba at 2.65 Å", "F2": "1 Mg at 1.95 Å, 1 Ca at 2.22 Å and 1 Ba at 2.73 Å", "F3": "1 Al at 1.80 Å, 1 Mg at 1.98 Å and 1 Ba at 2.79 Å", "F4": "1 Al at 1.84 Å, 1 Mg at 2.04 Å and 2 Ba at 2.95 and 3.00 Å", "F5": "1 Al at 1.79 Å, 1 Ca at 2.38 Å and 2 Ba at 2.97 and 3.18 Å", "F6": "1 Al at 1.84 Å, 1 Ca at 2.52 Å and 2 Ba at 2.78 and 2.79 Å", "F7": "1 Al at 1.79 Å and 3 Ba (1 at 2.81, 1 at 2.84 and 1 at 2.98 Å)"}, "shortest_distances_of_other_pairs_Å": {"Ca–Al": 3.33, "Mg–Al": 3.53, "Ba–Al": 3.56, "Ca–Mg": 3.66, "Ba–Mg": 3.9}, "lowest_mixture_of_other_formulas": [{"formula": "BaCaAlF7", "space_group": "P2/c", "share_of_atoms": 0.5, "formation_energy_eV_per_atom": -4.126, "structure_is_from": "the Materials Project"}, {"formula": "BaAlF5", "space_group": "P2_12_12_1", "share_of_atoms": 0.35, "formation_energy_eV_per_atom": -4.069, "structure_is_from": "the Materials Project"}, {"formula": "MgF2", "space_group": "P4_2/mnm", "share_of_atoms": 0.15, "formation_energy_eV_per_atom": -3.835, "structure_is_from": "the Materials Project"}], "energy_above_that_mixture_meV_per_atom": -9}, "measured": ["Measured at an unlisted temperature: a = 13.565 Å, b = 5.200 Å, c = 14.577 Å and β = 91.50° (Dopovidi Akademii Nauk Ukrainskoi RSR Seriya B-Geologichni Khimichni Ta Biologichni Nauki 3, 47, 1980; COD 9013155). The relaxed volume is the same. In the measured cell, the relaxed fractional coordinates put every atom within 0.03 Å of its measured place.", "Measured: density 4.18 g/cm³ (usovite, measured specific gravity).", "Measured: volume 12.85 Å³/atom (diffraction)."], "notes_on_the_results": {"notes": ["Through its 12 F, Ba shares faces with 1 Ba and 2 Al, edges with 3 Ba, 3 Ca, 1 Mg and 2 Al, and corners with 2 Ba, 2 Mg and 1 Al. Through its 8 F, Ca shares edges with 6 Ba and 2 Al, and corners with 2 Mg and 2 Al. Through its 6 F, Mg shares edges with 2 Ba, and corners with 4 Ba, 2 Ca and 4 Al. Through its 6 F, Al shares faces with 2 Ba, edges with 2 Ba and 1 Ca, and corners with 1 Ba, 1 Ca and 2 Mg.", "The formation energy is relative to bcc Ba, fcc Ca, hcp Mg, fcc Al and F₂ molecules.", "The relaxed crystal is itself among the listed phases, one from the Materials Project, and the Materials Project or the COD lists a sample in its space group.", "No moments survive from a start with parallel spins.", "The band gap is direct, at Γ."]}, "run_times": {"relaxation_and_ground_state": ["The learned potential PET-MAD, first guess at the structure, which DFT may not use (40 atoms): 14 s on 4 vCPUs (AMD EPYC).", "r²SCAN single point, 2 runs (40 atoms): 16 s (80 k-points) and 17 s (24 k-points, spin-polarised) on 16 vCPUs (AMD EPYC).", "r²SCAN relaxation (40 atoms, 24 k-points, 4 steps): 11 s on 16 vCPUs (AMD EPYC).", "r²SCAN single point with band energies, 2 runs (40 atoms, 24 k-points): 8 s (bands at 5 k-points) and 26 s (bands at 52 k-points) on 16 vCPUs (AMD EPYC).", "Together these used 22 vCPU-minutes."]}}